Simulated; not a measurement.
{"formula": "Y2PdSi3", "space_group": "Fmmm", "property": "electric field gradients and quadrupole couplings", "method": {"name": "r²SCAN", "program": "our DFT code", "known_error": "In our tests on 74 crystals, 83 quadrupole couplings of various elements lay typically 10% from the measured ones, and within 25% four times in five, though small ones can be far off."}, "notes": ["The gradients are for atoms at rest. Vzz is the tensor's principal value of largest size. A coupling is the size of eQVzz/h, for the isotope's tabulated quadrupole moment Q (Stone, IAEA, INDC(NDS)-0833, 2021). A site's number counts its element's sites in the structure's order.", "The gradient at Pd is what is left of large parts that cancel. In our repeats of gradients over 0.3 × 10²¹ V/m² that passed our other checks, our DFT code's and VASP's sizes differed by over a quarter at 3 of 36 sites of Pd and 12 of 55 of Pt."], "caution": "Some of these results are doubtful; see the notes after them.", "values": {"sites": {"Y1": {"Vzz_1e21_V_per_m2": 2.55, "asymmetry": 0.13}, "Y2": {"Vzz_1e21_V_per_m2": -1.93, "asymmetry": 0.96}, "Pd": {"Vzz_1e21_V_per_m2": 6.58, "asymmetry": 0.02, "Vzz_axis": "along a", "isotope": "105Pd", "quadrupole_coupling_size_MHz": 105, "highest_NQR_line_MHz": 31.5}, "Si1": {"Vzz_1e21_V_per_m2": 1.82, "asymmetry": 0.46}, "Si2": {"Vzz_1e21_V_per_m2": 1.7, "asymmetry": 0.81}}}, "structure": {"cell": {"a": 8.179, "b": 8.123, "c": 14.066}, "sites": [["Y", "8f", 0.25, 0.25, 0.25], ["Y", "8g", 0.2446, 0, 0], ["Pd", "8i", 0, 0, 0.3331], ["Si", "8i", 0, 0, 0.1658], ["Si", "16m", 0, 0.2505, 0.0831]], "relaxed_in": "r²SCAN", "starting_structure": "a calculated one from the Alexandria database"}, "ground_state": {"method": "r²SCAN", "program": "our DFT code", "energy_above_hull_meV_per_atom": 0, "magnetic_order": "none"}, "notes_on_the_results": {"notes": ["By Löwdin's projections, Pd's d orbitals hold 9.29 electrons, and dxy + dx²−y² − (dxz + dyz)/2 − dz² is −0.13, with z along the axis of Vzz. These counts move charge from anions to cations, so they compare only between sites with like neighbours, and to about 0.03 electron. A positive imbalance makes Vzz more positive, but uneven p orbitals, which aren't counted, often outweigh it.", "At Y1, Y2, Si1 and Si2, a coarser mesh of k-points may change the gradient by up to a quarter, or by 0.04 × 10²¹ V/m² where it is small.", "Where the asymmetry is near 1, Vzz's sign and axis say little."]}, "run_times": {"this_property": ["Our DFT code, r²SCAN single point with electric field gradients, 2 runs (12 atoms): 8 s (400 k-points) and 13 s (864 k-points) on 16 vCPUs (AMD EPYC).", "Our DFT code, r²SCAN single point (12 atoms, 400 k-points): 13 s on 16 vCPUs (AMD EPYC).", "Together these used 9.1 vCPU-minutes."]}}